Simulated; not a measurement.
{"formula": "CuMg14AlO16", "space_group": "P4/mmm", "property": "spin–orbit splittings at the band edges", "method": {"name": "r²SCAN with spin–orbit coupling", "program": "dft", "known_error": "In our tests on 11 semiconductors with no atom heavier than tellurium, r²SCAN's split-off energies were typically 5% under the measured ones (in Carrier and Wei, arXiv:cond-mat/0403409), while its gaps are usually too narrow, and its spin splittings have had only one test against measurement (Sakano et al., arXiv:1205.3005)."}, "notes": ["The bands, and so the gap, were made self-consistent with spin–orbit coupling, with no atom moved.", "The crystal has an inversion, which with time reversal keeps every level twofold, so no band's spins are split.", "But for a few atoms, the crystal's cell is nearly 16 copies of a smaller one. The smaller cell's bands and phonon branches are folded into this one's zone, so a gap may be direct, or a state or mode lie at Γ, only by that folding.", "The remaining notes are on the crystal's structure and ground state.", "r²SCAN binds monovalent Cu in oxides too weakly against divalent Cu and the metal, by about 0.1 eV for each Cu atom in our test against measurement. So it makes Cu₂O unstable against CuO and Cu, though the real one is stable.", "r²SCAN puts Cu's and Ag's filled d levels too high, so such a compound's gap is typically 0.8 to 1.5 eV too narrow, and can close."], "caution": "The crystal's structure or ground state is in some doubt; see the notes after the results.", "structure": {"cell": {"a": 8.441, "c": 4.178}, "sites": [["Cu", "1a", 0, 0, 0], ["Mg", "2f", 0, 0.5, 0], ["Mg", "4j", 0.2447, 0.2447, 0], ["Mg", "4m", 0.2453, 0, 0.5], ["Mg", "4o", 0.2479, 0.5, 0.5], ["Al", "1c", 0.5, 0.5, 0], ["O", "1b", 0, 0, 0.5], ["O", "1d", 0.5, 0.5, 0.5], ["O", "2e", 0, 0.5, 0.5], ["O", "4k", 0.2509, 0.2509, 0.5], ["O", "4l", 0.269, 0, 0], ["O", "4n", 0.2717, 0.5, 0]], "relaxed_in": "r²SCAN", "starting_structure": "a calculated one from the Alexandria database"}, "values": {"r²SCAN_gap_without_the_coupling_eV": 0.98, "r²SCAN_gap_with_the_coupling_eV": 0.97, "valence_top_at": "R", "conduction_bottom_at": "Γ", "valence_spin_splitting_meV": 0, "valence_spin_splitting_coefficient_α_eV_Å": 0, "conduction_spin_splitting_meV": 0, "conduction_spin_splitting_coefficient_α_eV_Å": 0}, "ground_state": {"method": "r²SCAN", "program": "dft", "energy_above_hull_meV_per_atom": 71, "magnetic_order": "none"}, "notes_on_the_results": {"notes": ["Without the coupling, neither edge is a threefold level that lies clear of the other bands, so no split-off energy is given.", "The remaining notes are on the crystal's structure and ground state.", "Another structure of this formula, one from the Materials Project in space group Pmmm, lies 16 meV per atom below the crystal."]}, "run_times": {"this_property": ["r²SCAN+SOC single point with band energies (32 atoms, 72 k-points, with a search for the band edges over many further k-points): 22 s on 16 vCPUs (AMD EPYC)."]}}